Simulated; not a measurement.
{"formula": "CuGaO2", "space_group": "R-3m", "property": "infrared spectrum", "method": {"name": "r²SCAN, from the harmonic vibrations at Γ and the Born charges", "program": "dft", "known_error": "In our tests of r²SCAN on 200 measured infrared and Raman lines of 41 crystals, half of the frequencies were within 1.6% and nine in ten within 7%, soft ones worst, but no intensity was compared with a measurement."}, "notes": ["By symmetry, the optical modes are A1g + Eg, seen in Raman spectra alone; and 2A2u + 2Eu, seen in infrared spectra alone.", "The lines are at their harmonic, transverse frequencies. Stability away from Γ wasn't calculated. Intensities are areas, averaged over directions and for a mole of the formula as it's written. A relative one has the largest as 100, and is null where symmetry forbids the line. Brackets give the direction of the field that is absorbed. Only the main shares of the kinetic energy are given. A line with no motion named may still stretch bonds.", "The remaining notes are on the crystal's structure and ground state.", "r²SCAN puts Cu's and Ag's filled d levels too high, so such a compound's gap is typically 0.8 to 1.5 eV too narrow, and can close."], "values": {"infrared_active_lines": 4, "strongest_line_cm-1": 388, "its_intensity_km_per_mol": 1377, "total_intensity_km_per_mol": 2116, "highest_polar_longitudinal_frequency_cm-1": 755, "lines": [{"frequency_cm-1": 133, "symmetry": "Eu (⊥ c)", "relative_intensity": 0, "raman_active": false, "kinetic_energy": "Cu 60%, Ga 35%"}, {"frequency_cm-1": 349, "symmetry": "A2u (∥ c)", "relative_intensity": 2, "raman_active": false, "kinetic_energy": "Ga 52%, Cu 47%"}, {"frequency_cm-1": 371, "symmetry": "Eg", "relative_intensity": null, "raman_active": true, "kinetic_energy": "O 100%"}, {"frequency_cm-1": 388, "symmetry": "Eu (⊥ c)", "relative_intensity": 100, "raman_active": false, "kinetic_energy": "O 76%, Ga 23%"}, {"frequency_cm-1": 622, "symmetry": "A2u (∥ c)", "relative_intensity": 51, "raman_active": false, "kinetic_energy": "O 80%", "motion": "stretches Cu–O"}, {"frequency_cm-1": 726, "symmetry": "A1g", "relative_intensity": null, "raman_active": true, "kinetic_energy": "O 100%", "motion": "stretches Cu–O"}]}, "structure": {"cell": {"a": 2.966, "c": 17.148}, "sites": [["Cu", "3a", 0, 0, 0], ["Ga", "3b", 0, 0, 0.5], ["O", "6c", 0, 0, 0.1079]], "relaxed_in": "r²SCAN", "starting_structure": "a calculated one from the Materials Project"}, "measured": ["The measured highest Raman-active phonon that isn't an LO mode is 729 cm⁻¹, by Raman scattering (quoted by Salke et al., Vibrational Spectroscopy, 2015).", "A measured frequency includes anharmonicity, which a harmonic one leaves out, and a mode that the measurement doesn't see can lie higher."], "ground_state": {"method": "r²SCAN", "program": "dft", "energy_above_hull_meV_per_atom": 0, "magnetic_order": "none"}, "notes_on_the_results": {"notes": ["The Born charges, as means over directions and each element's atoms, are 1.00 for Cu, 3.21 for Ga and −2.11 for O."]}, "run_times": {"this_property": ["r²SCAN DFPT Γ-point phonons, permittivity and Born charges with their ground state (4 atoms, 432 k-points, 576-point k-mesh for the field's response in a reduced basis): 3.6 min on 4 vCPUs (Intel Xeon)."]}}